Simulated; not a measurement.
{"formula": "Ba2CeThN4", "space_group": "P2/m", "property": "Bader charges", "method": {"name": "r²SCAN, with Bader's analysis of the density", "program": "our DFT code", "known_error": "In our tests on over 100 crystals, our DFT code's and VASP's mean charges of an element differed by 0.01 e in the median, and by about 0.3 e at most, in perchlorates, where our DFT code's match a calculation with all the electrons."}, "notes": ["Sites are numbered by element in the order of the structure's list, and are given only where an element's atoms differ by 0.05 e or more.", "A Bader charge is not an oxidation state: in a salt it's usually smaller, and in an alloy it also counts how the atoms share the space.", "Our own script averages the atoms' charges, and gives any maximum of the density on a bond between two like atoms of a non-metal or metalloid to those atoms.", "The values leave out spin–orbit coupling.", "The remaining notes are on the crystal's structure and ground state.", "With spin–orbit coupling a gap in r²SCAN is usually too narrow, so it needn't be nearer the real one than the gap without."], "caution": "The crystal's structure or ground state is in some doubt; see the notes after the results.", "values": {"mean_charges_e": {"Ba": 1.34, "Ce": 2.0, "Th": 2.35, "N": -1.76}, "charges_of_unlike_sites_e": {"N1": -1.73, "N2": -1.78}, "mean_basin_volumes_Å3": {"Ba": 24.7, "Ce": 17.6, "Th": 19.5, "N": 17.0}}, "structure": {"cell": {"a": 6.464, "b": 3.736, "c": 6.756, "beta": 108.59}, "sites": [["Ba", "1a", 0, 0, 0], ["Ba", "1e", 0.5, 0.5, 0], ["Ce", "1f", 0, 0.5, 0.5], ["Th", "1g", 0.5, 0, 0.5], ["N", "2m", 0.2283, 0, 0.693], ["N", "2n", 0.2654, 0.5, 0.3057]], "relaxed_in": "r²SCAN", "starting_structure": "a calculated one from the Alexandria database"}, "ground_state": {"method": "r²SCAN", "program": "our DFT code", "energy_above_hull_meV_per_atom": 36, "magnetic_order": "none"}, "notes_on_the_results": {"notes": ["The remaining notes are on the crystal's structure and ground state.", "In r²SCAN, a gap as narrow as this crystal's is often half the real one, or less."]}, "run_times": {"this_property": ["Our DFT code, r²SCAN single point with Bader charges (8 atoms, 240 k-points): 68 s on 4 vCPUs (Intel Xeon)."]}}